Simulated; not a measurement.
{"formula": "Tl3PaS4", "space_group": "Cmmm", "property": "effective masses", "method": {"name": "r²SCAN+rVV10 without spin–orbit coupling or phonons, as the bare bands' conductivity masses, averaged over each edge's carriers at 300 K", "program": "The DFT code and BoltzTraP2 26.3.1", "known_error": "We have no test on f bands, whose masses depend strongly on the functional."}, "notes": ["A carrier's mass is the harmonic mean over directions.", "The distance to the next band is the least at one k-point, among the states within 0.1 eV of the edge.", "In reality an actinide's 5f bands are much changed by spin–orbit coupling and by correlation, which are left out, so the figures for any edge that is made of them are only a rough guide.", "Coordinates of k are in the reciprocal axes of the conventional cell.", "The remaining notes are on the crystal's structure and ground state.", "Few compounds of Pa have been made, so a missing competing phase is likelier than usual.", "The ground state's two gaps alone don't show whether spin–orbit coupling has inverted the bands.", "Without spin–orbit coupling, a narrow gap in r²SCAN+rVV10 of a compound of Sb, Te, Hg or Tl can be too wide as well as too narrow.", "With spin–orbit coupling a gap in r²SCAN+rVV10 is usually too narrow, unless the bands are inverted, so it needn't be nearer the real one than the gap without."], "structure": {"cell": {"a": 8.913, "b": 12.277, "c": 4.118}, "sites": [["Tl", "2a", 0, 0, 0], ["Tl", "4f", 0.25, 0.25, 0.5], ["Pa", "2b", 0.5, 0, 0], ["S", "4h", 0.2972, 0, 0.5], ["S", "4i", 0, 0.2926, 0]], "relaxed_in": "r²SCAN+rVV10", "starting_structure": "a calculated one from the Open Quantum Materials Database"}, "values": {"electron_mass_mₑ": 2.4, "electron_masses_by_direction_mₑ": {"along a": 1.3, "along c": 3.5, "along b": 4.4}, "electron_density_of_states_mass_mₑ": 3.2, "effective_density_of_conduction_states_at_300_K_per_cm3": 1.4e+20, "conduction_bottom_at": "near k = (0, 1, 0.43)", "distance_to_the_next_conduction_band_eV": 0.1, "hole_mass_mₑ": 0.59, "hole_masses_by_direction_mₑ": {"along c": 0.41, "along a": 0.42, "along b": 3.1}, "hole_density_of_states_mass_mₑ": 0.77, "effective_density_of_valence_states_at_300_K_per_cm3": 1.7e+19, "valence_top_at": "zone-boundary point k = (0, 1, 0)", "distance_to_the_next_valence_band_eV": 0.82}, "ground_state": {"method": "r²SCAN+rVV10", "program": "dft", "energy_above_hull_meV_per_atom": 0, "magnetic_order": "none"}, "run_times": {"this_property": ["r²SCAN+rVV10 single point with band energies, 2 runs (8 atoms, 96 k-points): 11 s (bands at 38 k-points) and 14 s (bands at 48 k-points) on 4 vCPUs (Intel Xeon).", "r²SCAN+rVV10 single point with band energies, 4 runs (8 atoms, 96 k-points): from 6 s (bands at 256 k-points) to 18 s (bands at 320 k-points) on 16 vCPUs, summing to 49 s.", "BoltzTraP2, band interpolation and Boltzmann transport (8 atoms, 4 bands, 570 irreducible k-points): 23 s on 4 vCPUs (AMD EPYC).", "Together these used 16 vCPU-minutes."]}}